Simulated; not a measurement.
{"formula": "CaGeF6", "space_group": "R-3", "property": "elastic stiffness", "method": {"name": "r²SCAN, from the stresses under strains of about 1% with the atoms relaxed, at 0 K", "program": "dft", "known_error": "In our tests of r²SCAN on semiconductors and insulators without moments, the bulk modulus was typically 6% from the measured one (167 crystals), and the shear modulus 4%, mostly too high (57)."}, "notes": ["The constants are the independent ones, in Voigt's notation, with x along a and y in the plane of a and b.", "The first three moduli are a polycrystal's, as Hill's means of Reuss's and Voigt's bounds, and they give the sound speeds and the Debye temperature. The hydrostatic bulk modulus is a single crystal's, in the limit of zero pressure. The minimum conductivity is Cahill's estimate of what vibrations alone would carry in the same solid fully disordered, at high temperature, and isn't the crystal's.", "An elastically stable crystal can still have unstable vibrations.", "The remaining notes are on the crystal's structure and ground state.", "The gap of a halide in r²SCAN is typically 25 to 35% too narrow, by our tests."], "caution": "Some of these results are doubtful; see the notes after them.", "structure": {"cell": {"a": 5.293, "c": 14.172}, "sites": [["Ca", "3a", 0, 0, 0], ["Ge", "3b", 0, 0, 0.5], ["F", "18f", 0.0433, 0.4044, 0.2402]], "relaxed_in": "r²SCAN", "starting_structure": "a calculated one, made by putting other elements into a structure from the Materials Project or the Crystallography Open Database and relaxing it with the learned potential PET-OMat"}, "values": {"bulk_modulus_GPa": 12.0, "shear_modulus_GPa": 18.0, "young_modulus_GPa": 36.1, "poisson_ratio": 0.0, "elastically_stable": true, "elastic_constants_GPa": {"C11": 31.8, "C12": -13.8, "C13": 13.1, "C33": 51.5, "C44": 35.3, "C14": -17.8, "C15": -10.7}, "density_g_per_cm3": 3.28, "hydrostatic_bulk_modulus_GPa": 8.5, "bulk_modulus_bounds_GPa": [8.5, 15.5], "shear_modulus_bounds_GPa": [10.5, 25.5], "universal_anisotropy_index": 7.9, "bulk_over_shear_modulus": 0.67, "young_moduli_along_x_y_z_GPa": [14.8, 14.8, 32.4], "linear_compressibilities_along_x_y_z_per_TPa": [65.8, 65.8, -14.0], "longitudinal_sound_speed_km_per_s": 3.31, "transverse_sound_speed_km_per_s": 2.34, "mean_sound_speed_km_per_s": 2.54, "debye_temperature_K": 311, "minimum_lattice_thermal_conductivity_W_per_m_K": 0.75}, "ground_state": {"method": "r²SCAN", "program": "dft", "energy_above_hull_meV_per_atom": 0, "magnetic_order": "none"}, "notes_on_the_results": {"notes": ["The crystal is so anisotropic that its polycrystal's moduli are only a rough guide."]}, "run_times": {"this_property": ["r²SCAN relaxation in a fixed cell for the elastic constants, 5 runs (8 atoms, 196 k-points): from 7 s (1 step) to 47 s (4 steps) on 4 vCPUs, summing to 1.9 min."]}}